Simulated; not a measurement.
{"series": "Wet etching of GeH(GeH₃)₂–OH, with 3 further water molecules", "what_changes": "the etchant", "about": "These values are gathered from the members' own records, and the series may have further members that aren't given here. A pair of members is compared in the methods that have both. The methods disagree on it if two put it in opposite orders, each by more than any stated margin, and it's otherwise too close to tell if one is within that margin. Signs are counted likewise. A percentage is null where the mean size is within the margin. Agreement between methods doesn't show that they're right.", "quantities": [{"quantity": "the free-energy barrier at 25 °C, in kJ/mol, as the largest rise from the separate reactants, their complex or an intermediate", "methods_and_checks": ["Each cluster is a free molecule, whose name gives the bond that breaks after a dash, or as atoms 1 and 2 of its SMILES, and one step's rate isn't a film's etch rate. The functionals' values are def2-TZVPD single points by PySCF 2.15.1, in SMD water unless another continuum is named, on B3LYP-D4's structures, which a learned potential proposed, and with B3LYP-D4's vibrations. Any CCSD(T) is Psi4 1.11's DLPNO, with MP2's correction to the basis limit and ωB97M-V's solvation. The separate reactants are the cluster alone, and the etchant with its waters, each at 1 mol/L but for water, which is pure. Every method's barrier is along the path whose top is the lowest found by ωB97M-V, though it may start from a minimum beside that path, and every method's highest free energy is on that same path, which needn't be the lowest by the other methods. These calculations missed their check against measurements. ωB97M-V's barriers are 13 kJ/mol (17%) off on average for molecules in water, and order 49 of 53 clearly different pairs rightly, but its differences are about as far off as the measured ones are large. Against films' etch rates it's 27 kJ/mol (30%) off for Si, Ge and their compounds, and 44 (54%) too low for metals' oxides. It orders only 24 of 35 clear pairs of films rightly, and wrongly makes nitride faster than silica in dilute HF, and Ge slower than Si in H₂O₂.", {"for": ["OH⁻", "H₃O⁺ (hydrolysis)"], "about": "Water's own path also runs in such a bath, so a barrier above water's doesn't mean that this etchant slows the step."}, {"for": ["HF with H₃O⁺", "HCl"], "about": "The etchant's parts start together, and the cost of bringing them together from a dilute bath is left out."}], "members": [{"member": "water", "note": "Associative.", "ωB97M-V": 101.5, "PBE0-D3(BJ)": 98.2, "r²SCAN-D4": 91.5, "LC-ωPBE-D3(BJ)": 100.9, "ωB97M-V in C-PCM": 108.8}, {"member": "OH⁻", "note": "Associative.", "ωB97M-V": 36.5, "PBE0-D3(BJ)": 38.8, "r²SCAN-D4": 32.8, "LC-ωPBE-D3(BJ)": 40.3, "ωB97M-V in C-PCM": 34.0}, {"member": "H₃O⁺ (hydrolysis)", "note": "Associative. Its record lists a doubt.", "ωB97M-V": 25.2, "PBE0-D3(BJ)": 26.2, "r²SCAN-D4": 31.0, "LC-ωPBE-D3(BJ)": 27.1, "ωB97M-V in C-PCM": 48.3}, {"member": "HF", "note": "Associative.", "ωB97M-V": 65.6, "PBE0-D3(BJ)": 64.8, "r²SCAN-D4": 54.7, "LC-ωPBE-D3(BJ)": 64.0, "ωB97M-V in C-PCM": 71.0}, {"member": "F⁻", "note": "Associative.", "ωB97M-V": 85.5, "PBE0-D3(BJ)": 84.9, "r²SCAN-D4": 76.1, "LC-ωPBE-D3(BJ)": 90.4, "ωB97M-V in C-PCM": 80.7}, {"member": "HF₂⁻", "note": "Associative.", "ωB97M-V": 59.0, "PBE0-D3(BJ)": 59.4, "r²SCAN-D4": 46.4, "LC-ωPBE-D3(BJ)": 60.3, "ωB97M-V in C-PCM": 59.1}, {"member": "HF with H₃O⁺", "note": "Associative. Its zero leaves out the coming together of HF and H₃O⁺ from a dilute bath, whose free energy is +21 kJ/mol by ωB97M-V at 1 mol/L, from three waters round each. Its record lists a doubt.", "ωB97M-V": 10.1, "PBE0-D3(BJ)": 17.8, "r²SCAN-D4": 18.6, "LC-ωPBE-D3(BJ)": 13.6, "ωB97M-V in C-PCM": 27.5}, {"member": "H₃PO₄", "note": "Associative. Its record lists a doubt.", "ωB97M-V": 50.0, "PBE0-D3(BJ)": 50.1, "r²SCAN-D4": 52.7, "LC-ωPBE-D3(BJ)": 47.8, "ωB97M-V in C-PCM": 72.0}, {"member": "HCl", "note": "Associative. Its zero leaves out the coming together of Cl⁻ and H₃O⁺ from a dilute bath, whose free energy is +22 kJ/mol by ωB97M-V at 1 mol/L, from three waters round each.", "ωB97M-V": 19.6, "PBE0-D3(BJ)": 22.1, "r²SCAN-D4": 21.6, "LC-ωPBE-D3(BJ)": 18.9, "ωB97M-V in C-PCM": 18.9}, {"member": "H₂O₂, keeping its O–O bond", "note": "Associative.", "ωB97M-V": 99.6, "PBE0-D3(BJ)": 92.4, "r²SCAN-D4": 79.3, "LC-ωPBE-D3(BJ)": 98.6, "ωB97M-V in C-PCM": 106.7}], "agreement": {"margin": 4.0, "all methods": {"on_each_member's_sign": {"agree": 10, "disagree": 0}, "on_each_pair's_order": {"agree": 38, "disagree": 3, "too_close_to_tell": 4}}, "PBE0-D3(BJ) against ωB97M-V": {"on_each_member's_sign": {"agree": 10, "disagree": 0}, "on_each_pair's_order": {"agree": 44, "disagree": 0, "too_close_to_tell": 1}, "mean_difference": 0.21, "mean_absolute_difference_as_percent_of_the_mean_size": 4.7, "mean_absolute_difference_in_changes_between_members_as_percent_of_their_mean_size": 11.0}, "r²SCAN-D4 against ωB97M-V": {"on_each_member's_sign": {"agree": 10, "disagree": 0}, "on_each_pair's_order": {"agree": 39, "disagree": 1, "too_close_to_tell": 5}, "mean_difference": -4.79, "mean_absolute_difference_as_percent_of_the_mean_size": 15.5, "mean_absolute_difference_in_changes_between_members_as_percent_of_their_mean_size": 28.0}, "LC-ωPBE-D3(BJ) against ωB97M-V": {"on_each_member's_sign": {"agree": 10, "disagree": 0}, "on_each_pair's_order": {"agree": 43, "disagree": 0, "too_close_to_tell": 2}, "mean_difference": 0.93, "mean_absolute_difference_as_percent_of_the_mean_size": 3.9, "mean_absolute_difference_in_changes_between_members_as_percent_of_their_mean_size": 7.5}, "ωB97M-V in C-PCM against ωB97M-V": {"on_each_member's_sign": {"agree": 10, "disagree": 0}, "on_each_pair's_order": {"agree": 40, "disagree": 3, "too_close_to_tell": 2}, "mean_difference": 7.44, "mean_absolute_difference_as_percent_of_the_mean_size": 16.4, "mean_absolute_difference_in_changes_between_members_as_percent_of_their_mean_size": 30.1}}}, {"quantity": "the path's highest free energy above the separate reactants at 25 °C, in kJ/mol", "methods_and_checks": ["Each cluster is a free molecule, whose name gives the bond that breaks after a dash, or as atoms 1 and 2 of its SMILES, and one step's rate isn't a film's etch rate. The functionals' values are def2-TZVPD single points by PySCF 2.15.1, in SMD water unless another continuum is named, on B3LYP-D4's structures, which a learned potential proposed, and with B3LYP-D4's vibrations. Any CCSD(T) is Psi4 1.11's DLPNO, with MP2's correction to the basis limit and ωB97M-V's solvation. The separate reactants are the cluster alone, and the etchant with its waters, each at 1 mol/L but for water, which is pure. Every method's barrier is along the path whose top is the lowest found by ωB97M-V, though it may start from a minimum beside that path, and every method's highest free energy is on that same path, which needn't be the lowest by the other methods. These calculations missed their check against measurements. ωB97M-V's barriers are 13 kJ/mol (17%) off on average for molecules in water, and order 49 of 53 clearly different pairs rightly, but its differences are about as far off as the measured ones are large. Against films' etch rates it's 27 kJ/mol (30%) off for Si, Ge and their compounds, and 44 (54%) too low for metals' oxides. It orders only 24 of 35 clear pairs of films rightly, and wrongly makes nitride faster than silica in dilute HF, and Ge slower than Si in H₂O₂.", {"for": ["OH⁻", "H₃O⁺ (hydrolysis)"], "about": "Water's own path also runs in such a bath, so a barrier above water's doesn't mean that this etchant slows the step."}, {"for": ["HF with H₃O⁺", "HCl"], "about": "The etchant's parts start together, and the cost of bringing them together from a dilute bath is left out."}], "members": [{"member": "water", "ωB97M-V": 101.5, "PBE0-D3(BJ)": 98.2, "r²SCAN-D4": 91.5, "LC-ωPBE-D3(BJ)": 100.9, "ωB97M-V in C-PCM": 108.8}, {"member": "OH⁻", "ωB97M-V": 36.5, "PBE0-D3(BJ)": 38.8, "r²SCAN-D4": 32.8, "LC-ωPBE-D3(BJ)": 40.3, "ωB97M-V in C-PCM": 34.0}, {"member": "H₃O⁺ (hydrolysis)", "ωB97M-V": 25.2, "PBE0-D3(BJ)": 26.2, "r²SCAN-D4": 31.0, "LC-ωPBE-D3(BJ)": 27.1, "ωB97M-V in C-PCM": 48.3}, {"member": "HF", "ωB97M-V": 65.6, "PBE0-D3(BJ)": 64.8, "r²SCAN-D4": 54.7, "LC-ωPBE-D3(BJ)": 64.0, "ωB97M-V in C-PCM": 71.0}, {"member": "F⁻", "ωB97M-V": 85.5, "PBE0-D3(BJ)": 84.9, "r²SCAN-D4": 76.1, "LC-ωPBE-D3(BJ)": 90.4, "ωB97M-V in C-PCM": 80.7}, {"member": "HF₂⁻", "ωB97M-V": 59.0, "PBE0-D3(BJ)": 59.4, "r²SCAN-D4": 46.4, "LC-ωPBE-D3(BJ)": 60.3, "ωB97M-V in C-PCM": 59.1}, {"member": "HF with H₃O⁺", "ωB97M-V": 10.1, "PBE0-D3(BJ)": 17.8, "r²SCAN-D4": 18.6, "LC-ωPBE-D3(BJ)": 13.6, "ωB97M-V in C-PCM": 27.5}, {"member": "H₃PO₄", "ωB97M-V": 50.0, "PBE0-D3(BJ)": 50.1, "r²SCAN-D4": 52.7, "LC-ωPBE-D3(BJ)": 47.8, "ωB97M-V in C-PCM": 72.0}, {"member": "HCl", "ωB97M-V": 19.6, "PBE0-D3(BJ)": 22.1, "r²SCAN-D4": 21.6, "LC-ωPBE-D3(BJ)": 18.9, "ωB97M-V in C-PCM": 18.9}, {"member": "H₂O₂, keeping its O–O bond", "ωB97M-V": 99.6, "PBE0-D3(BJ)": 92.4, "r²SCAN-D4": 79.3, "LC-ωPBE-D3(BJ)": 98.6, "ωB97M-V in C-PCM": 106.7}], "agreement": {"margin": 4.0, "all methods": {"on_each_member's_sign": {"agree": 10, "disagree": 0}, "on_each_pair's_order": {"agree": 38, "disagree": 3, "too_close_to_tell": 4}}, "PBE0-D3(BJ) against ωB97M-V": {"on_each_member's_sign": {"agree": 10, "disagree": 0}, "on_each_pair's_order": {"agree": 44, "disagree": 0, "too_close_to_tell": 1}, "mean_difference": 0.21, "mean_absolute_difference_as_percent_of_the_mean_size": 4.7, "mean_absolute_difference_in_changes_between_members_as_percent_of_their_mean_size": 11.0}, "r²SCAN-D4 against ωB97M-V": {"on_each_member's_sign": {"agree": 10, "disagree": 0}, "on_each_pair's_order": {"agree": 39, "disagree": 1, "too_close_to_tell": 5}, "mean_difference": -4.79, "mean_absolute_difference_as_percent_of_the_mean_size": 15.5, "mean_absolute_difference_in_changes_between_members_as_percent_of_their_mean_size": 28.0}, "LC-ωPBE-D3(BJ) against ωB97M-V": {"on_each_member's_sign": {"agree": 10, "disagree": 0}, "on_each_pair's_order": {"agree": 43, "disagree": 0, "too_close_to_tell": 2}, "mean_difference": 0.93, "mean_absolute_difference_as_percent_of_the_mean_size": 3.9, "mean_absolute_difference_in_changes_between_members_as_percent_of_their_mean_size": 7.5}, "ωB97M-V in C-PCM against ωB97M-V": {"on_each_member's_sign": {"agree": 10, "disagree": 0}, "on_each_pair's_order": {"agree": 40, "disagree": 3, "too_close_to_tell": 2}, "mean_difference": 7.44, "mean_absolute_difference_as_percent_of_the_mean_size": 16.4, "mean_absolute_difference_in_changes_between_members_as_percent_of_their_mean_size": 30.1}}}, {"quantity": "the free energy of the whole reaction with the neutral reagent, between separate molecules with no explicit water at 25 °C, in kJ/mol", "methods_and_checks": ["Each cluster is a free molecule, whose name gives the bond that breaks after a dash, or as atoms 1 and 2 of its SMILES, and one step's rate isn't a film's etch rate. The functionals' values are def2-TZVPD single points by PySCF 2.15.1, in SMD water unless another continuum is named, on B3LYP-D4's structures, which a learned potential proposed, and with B3LYP-D4's vibrations. Any CCSD(T) is Psi4 1.11's DLPNO, with MP2's correction to the basis limit and ωB97M-V's solvation. The separate reactants are the cluster alone, and the etchant with its waters, each at 1 mol/L but for water, which is pure.", "Against eight measured equilibria, ωB97M-V's net reactions are 28 kJ/mol (109%) too favourable for the four in which HF replaces a borate's OH, and 6 (47%) off on average for the rest.", {"for": ["HF"], "about": "Against the NBS tables (Wagman et al., J. Phys. Chem. Ref. Data 11, Suppl. 2, 1982), ωB97M-V in SMD hydrates a lone HF 14 kJ/mol (43%) too weakly, and a water 4 kJ/mol (16%) too strongly, which by itself makes the side with HF too high."}], "members": [{"member": "HF", "ωB97M-V": -33.6, "PBE0-D3(BJ)": -30.3, "r²SCAN-D4": -32.9, "LC-ωPBE-D3(BJ)": -32.4, "CCSD(T)": -28.6, "ωB97M-V in C-PCM": -29.6}, {"member": "H₃PO₄", "ωB97M-V": -14.9, "PBE0-D3(BJ)": -13.5, "r²SCAN-D4": -8.7, "LC-ωPBE-D3(BJ)": -17.8, "CCSD(T)": -14.2, "ωB97M-V in C-PCM": -3.6}, {"member": "HCl", "ωB97M-V": -57.4, "PBE0-D3(BJ)": -60.9, "r²SCAN-D4": -54.7, "LC-ωPBE-D3(BJ)": -55.6, "CCSD(T)": -58.4, "ωB97M-V in C-PCM": -51.6}, {"member": "H₂O₂, keeping its O–O bond", "ωB97M-V": 4.1, "PBE0-D3(BJ)": 5.9, "r²SCAN-D4": 2.2, "LC-ωPBE-D3(BJ)": 6.6, "CCSD(T)": 1.9, "ωB97M-V in C-PCM": 5.8}], "agreement": {"margin": 4.0, "all methods": {"on_each_member's_sign": {"agree": 2, "disagree": 0, "too_close_to_tell": 2}, "on_each_pair's_order": {"agree": 6, "disagree": 0}}, "PBE0-D3(BJ) against ωB97M-V": {"on_each_member's_sign": {"agree": 4, "disagree": 0}, "on_each_pair's_order": {"agree": 6, "disagree": 0}, "mean_difference": 0.75, "mean_absolute_difference_as_percent_of_the_mean_size": 9.1, "mean_absolute_difference_in_changes_between_members_as_percent_of_their_mean_size": 10.2}, "r²SCAN-D4 against ωB97M-V": {"on_each_member's_sign": {"agree": 3, "disagree": 0, "too_close_to_tell": 1}, "on_each_pair's_order": {"agree": 6, "disagree": 0}, "mean_difference": 1.93, "mean_absolute_difference_as_percent_of_the_mean_size": 10.5, "mean_absolute_difference_in_changes_between_members_as_percent_of_their_mean_size": 12.9}, "LC-ωPBE-D3(BJ) against ωB97M-V": {"on_each_member's_sign": {"agree": 4, "disagree": 0}, "on_each_pair's_order": {"agree": 6, "disagree": 0}, "mean_difference": 0.65, "mean_absolute_difference_as_percent_of_the_mean_size": 7.6, "mean_absolute_difference_in_changes_between_members_as_percent_of_their_mean_size": 8.3}, "CCSD(T) against ωB97M-V": {"on_each_member's_sign": {"agree": 3, "disagree": 0, "too_close_to_tell": 1}, "on_each_pair's_order": {"agree": 6, "disagree": 0}, "mean_difference": 0.625, "mean_absolute_difference_as_percent_of_the_mean_size": 8.1, "mean_absolute_difference_in_changes_between_members_as_percent_of_their_mean_size": 11.5}, "ωB97M-V in C-PCM against ωB97M-V": {"on_each_member's_sign": {"agree": 3, "disagree": 0, "too_close_to_tell": 1}, "on_each_pair's_order": {"agree": 6, "disagree": 0}, "mean_difference": 5.7, "mean_absolute_difference_as_percent_of_the_mean_size": 20.7, "mean_absolute_difference_in_changes_between_members_as_percent_of_their_mean_size": 15.1}}}]}